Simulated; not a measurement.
{"formula": "HfPd2Zn", "space_group": "Pmmn", "property": "plasma frequency and Fermi velocity", "method": {"name": "r²SCAN", "program": "The DFT code and BoltzTraP2 26.3.1", "known_error": "In our tests on 28 metals, its plasma frequencies missed the measured ones by 13% in the median and were mostly too high, most of all in the magnets Fe and FeSn, at 1.7 and 2.6 times the measured."}, "notes": ["BoltzTraP2 interpolated the bands from 678 irreducible k-points. The sums over the Fermi surface are at 300 K, without spin–orbit coupling. The plasma frequency is Drude's, unscreened. All electrons are taken to have one mean free path λ, which isn't calculated. Correlations that make electrons heavier are left out."], "caution": "The crystal's structure or ground state is in some doubt; see the notes after the results.", "values": {"plasma_frequency_eV": 4.41, "rms_fermi_velocity_1e5_m_per_s": 4.97, "resistivity_times_mean_free_path_1e-16_ohm_m2": 14.2, "lowest_plasma_frequency_eV": 4.09, "highest_plasma_frequency_eV": 4.61, "resistivity_times_mean_free_path_along_best_axis_1e-16_ohm_m2": 13.9, "resistivity_times_mean_free_path_along_worst_axis_1e-16_ohm_m2": 14.8}, "structure": {"origin_choice": 2, "cell": {"a": 4.665, "b": 5.696, "c": 4.759}, "sites": [["Hf", "2a", 0.25, 0.25, 0.1708], ["Pd", "4e", 0.25, 0.5016, 0.6823], ["Zn", "2b", 0.25, 0.75, 0.2002]], "relaxed_in": "r²SCAN", "starting_structure": "a calculated one from the Open Quantum Materials Database"}, "ground_state": {"method": "r²SCAN", "program": "dft", "energy_above_hull_meV_per_atom": 0, "magnetic_order": "none"}, "notes_on_the_results": {"notes": ["The plasma frequency is 4.61 eV along a, 4.52 along c and 4.09 along b, with a root mean square of 4.41. On their own k-mesh, these sums have 0.48 states per eV and atom at the Fermi level.", "The resistivity times λ is 13.9 × 10⁻¹⁶ Ω m² along c, 14.0 along a and 14.8 along b, with a harmonic mean of 14.2.", "The remaining notes are on the crystal's structure and ground state.", "Learned potentials relaxed some other structures of this formula and put them higher, and DFT didn't calculate them, so one may still be lower."]}, "run_times": {"this_property": ["r²SCAN single point with band energies (8 atoms, 360 k-points, bands at 112 k-points): 23 s on 4 vCPUs (Intel Xeon).", "r²SCAN single point with band energies, 4 runs (8 atoms, 360 k-points): from 10 s (bands at 280 k-points) to 21 s (bands at 678 k-points) on 16 vCPUs (AMD EPYC), summing to 60 s.", "BoltzTraP2, band interpolation and Boltzmann transport, 3 runs (8 atoms, 5 bands): from 5 s (112 irreducible k-points) to 6 s (678 irreducible k-points) on 4 vCPUs (AMD EPYC), summing to 16 s.", "Together these used 19 vCPU-minutes."]}}